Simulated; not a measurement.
{"formula": "Ca3Si8P14", "space_group": "P2_1/c", "property": "dielectric response", "method": {"name": "r²SCAN perturbation theory, at 0 K", "program": "dft", "known_error": "In our tests against measurements, in r²SCAN, electronic permittivities of main-group and closed-shell compounds were typically 4% too high (65 crystals), and static ones under 20 were 4% off (85, mostly measured at room temperature)."}, "notes": ["In our tests on crystals that have gaps under 1.5 eV and no Pb or Bi, the electronic permittivity was up to 40% off.", "The indices and the reflectance, at normal incidence, hold well below the gap and above the vibrations, and the polarisability is by Clausius and Mossotti's relation. A single permittivity is a mean over directions, and the single index and the reflectance follow from the mean electronic permittivity. The principal indices are listed lowest first, and the birefringence is their spread.", "Tensors have x along a and y in the plane of a and b, and a Born tensor is that of the atom at its site's listed position, with a row for each direction of the field. An element's sites are numbered in the structure's order.", "The listed frequencies are harmonic, at Γ and transverse, with each degenerate set given once. Stability away from Γ wasn't calculated.", "The remaining notes are on the crystal's structure and ground state.", "The gap in r²SCAN is typically 20 to 30% too narrow, by our tests."], "caution": "Some of these results are doubtful; see the notes after them.", "values": {"static_permittivity": 13.8, "electronic_permittivity": 9.77, "ionic_permittivity": 4.06, "refractive_index": 3.13, "principal_refractive_indices": [3.045, 3.152, 3.179], "birefringence": 0.134, "reflectance_below_the_gap": 0.265, "electronic_polarisability_Å3_per_formula_unit": 91.8, "static_permittivity_tensor": [[13.8, 0, 0.1], [0, 14.6, 0], [0.1, 0, 13.0]], "electronic_permittivity_tensor": [[10.1, 0, -0.02], [0, 9.94, 0], [-0.02, 0, 9.27]], "born_charges_e": [{"site": "Ca1", "mean": 2.71, "tensor": [[2.6, -0.16, 0.13], [-0.07, 2.59, 0.33], [-0.09, 0.11, 2.93]]}, {"site": "Ca2", "mean": 2.59, "tensor": [[2.99, -0.22, -0.1], [-0.14, 2.44, 0.22], [0, 0.27, 2.34]]}, {"site": "Si1", "mean": 1.82, "tensor": [[1.45, -0.15, 0.27], [0.04, 2.05, -0.26], [-0.04, 0.55, 1.95]]}, {"site": "Si2", "mean": 1.33, "tensor": [[0.52, 0.03, -0.09], [0.15, 1.86, 0.16], [-0.04, -0.39, 1.6]]}, {"site": "Si3", "mean": 2.04, "tensor": [[2.14, -0.57, -0.06], [0.29, 2.37, -0.01], [-0.51, -0.6, 1.61]]}, {"site": "Si4", "mean": 2.06, "tensor": [[2.4, -0.31, -0.31], [-0.1, 1.73, -0.63], [0.08, -0.29, 2.05]]}, {"site": "P1", "mean": -1.72, "tensor": [[-2.09, 0.33, -0.12], [0.16, -1.8, 0.3], [0.06, 0, -1.27]]}, {"site": "P2", "mean": -2.46, "tensor": [[-2.45, 0.04, 0.12], [0.02, -2.23, 0.22], [0.29, 0.27, -2.7]]}, {"site": "P3", "mean": -0.99, "tensor": [[-1.05, 0.22, -0.14], [0.25, -0.94, -0.22], [-0.14, 0.07, -0.98]]}, {"site": "P4", "mean": -1.66, "tensor": [[-1.76, 0.06, 0], [0.09, -1.58, -0.08], [-0.02, -0.17, -1.64]]}, {"site": "P5", "mean": -1.51, "tensor": [[-1.0, -0.56, 0.25], [-0.26, -1.85, 0.3], [0.17, 0.17, -1.66]]}, {"site": "P6", "mean": -1.07, "tensor": [[-0.75, 0.14, -0.04], [-0.17, -1.42, -0.06], [0.1, -0.01, -1.05]]}, {"site": "P7", "mean": -1.77, "tensor": [[-1.69, 0.03, 0.17], [-0.08, -1.91, -0.04], [0.08, 0.23, -1.71]]}], "infrared_active_frequencies_cm-1": [53, 81, 86, 94, 103, 111, 113, 117, 118, 122, 123, 130, 132, 136, 143, 145, 149, 153, 164, 167, 173, 173, 177, 181, 185, 189, 195, 200, 212, 215, 215, 216, 226, 232, 235, 240, 248, 253, 259, 260, 270, 288, 318, 320, 345, 349, 362, 384, 390, 409, 411, 437, 442, 454, 454, 460, 464, 464, 465, 471, 472, 480, 481, 482, 486, 488, 488, 490, 493, 496, 500, 501, 505, 509, 518], "permittivity_that_each_adds": [0.13, 0.07, 0.02, 0.2, 0.25, 0.13, 0.12, 0.15, 0.19, 0.16, 0.05, 0.02, 0.1, 0.04, 0.0, 0.06, 0.17, 0.08, 0.0, 0.08, 0.29, 0.0, 0.01, 0.04, 0.0, 0.1, 0.04, 0.0, 0.03, 0.05, 0.07, 0.02, 0.11, 0.03, 0.04, 0.0, 0.09, 0.01, 0.12, 0.0, 0.01, 0.03, 0.08, 0.01, 0.0, 0.01, 0.0, 0.03, 0.0, 0.02, 0.0, 0.02, 0.0, 0.02, 0.02, 0.0, 0.0, 0.04, 0.07, 0.09, 0.07, 0.05, 0.01, 0.0, 0.05, 0.02, 0.11, 0.03, 0.01, 0.07, 0.0, 0.0, 0.01, 0.02, 0.06], "other_optical_frequencies_cm-1": [80, 82, 85, 89, 100, 106, 116, 119, 126, 133, 135, 136, 144, 150, 152, 158, 159, 162, 166, 168, 174, 177, 181, 186, 194, 195, 201, 208, 211, 217, 218, 230, 234, 239, 241, 247, 255, 265, 289, 313, 323, 342, 347, 357, 371, 391, 415, 415, 436, 440, 455, 455, 458, 461, 465, 466, 467, 472, 475, 483, 483, 485, 488, 489, 490, 494, 496, 501, 502, 506, 510, 524], "highest_polar_longitudinal_frequency_cm-1": 525}, "structure": {"cell": {"a": 12.176, "b": 13.566, "c": 6.248, "beta": 90.85}, "sites": [["Ca", "2a", 0, 0, 0], ["Ca", "4e", 0.3322, 0.1542, 0.8254], ["Si", "4e", 0.0834, 0.1872, 0.4632], ["Si", "4e", 0.111, 0.6859, 0.0417], ["Si", "4e", 0.3476, 0.5467, 0.8833], ["Si", "4e", 0.3499, 0.6879, 0.3829], ["P", "4e", 0.141, 0.0537, 0.6422], ["P", "4e", 0.1458, 0.1786, 0.129], ["P", "4e", 0.1628, 0.5471, 0.8732], ["P", "4e", 0.167, 0.6736, 0.3871], ["P", "4e", 0.4088, 0.1031, 0.2876], ["P", "4e", 0.4174, 0.5535, 0.2241], ["P", "4e", 0.4244, 0.6795, 0.7165]], "relaxed_in": "r²SCAN", "starting_structure": "a calculated one from the Materials Project"}, "ground_state": {"method": "r²SCAN", "program": "dft", "energy_above_hull_meV_per_atom": 0, "magnetic_order": "none"}, "notes_on_the_results": {"notes": ["The k-mesh may be coarse for the vibrations. It wasn't refined further, since a small error in their forces would change the static permittivity by under 4%.", "Of the 4.06 that the ions add to the mean permittivity, 0.29 comes from the vibration at 173 cm⁻¹ (kinetic energy 61% P, 23% Si and 16% Ca). The lowest vibration that adds 0.1 or more is at 53 cm⁻¹ (58% P, 25% Ca and 16% Si), and adds 0.13. The polar vibrations' mean frequency, weighted by what each adds and taken over inverse squares, is 135 cm⁻¹.", "The lowest optical vibration's kinetic energy is 58% P, 25% Ca and 16% Si, and the highest one's 65% Si and 35% P.", "The structure's symmetry forbids piezoelectricity."]}, "run_times": {"this_property": ["r²SCAN DFPT Γ-point phonons, permittivity and Born charges with their ground state (50 atoms, 20 k-points, further k-points of its own for the field's response): 7.1 min on 16 vCPUs (AMD EPYC)."]}}